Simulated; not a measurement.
{"formula": "K5NaCe2(SO4)6", "space_group": "C2/m", "property": "electric field gradients and quadrupole couplings", "method": {"name": "r²SCAN+U (U = 1 eV on Ce)", "program": "dft", "known_error": "In our tests on 74 crystals, none a known magnet or with a U, 83 quadrupole couplings lay typically 10% from the measured ones, but small ones can be far off, and in four salts with nearly degenerate d orbitals Fe's Mössbauer splittings were mostly 1.6 to 3 times too large."}, "notes": ["The gradients are for atoms at rest. Vzz is the tensor's principal value of largest size. A coupling is the size of eQVzz/h, for the isotope's tabulated quadrupole moment Q (Stone, IAEA, INDC(NDS)-0833, 2021). A site's number counts its element's sites in the structure's order.", "Spin–orbit coupling is left out, which can move the gradients at and beside Ce. In our tests it moved some heavy elements' by next to nothing, and Bi's in Bi₂Se₃ by over half.", "The remaining notes are on the crystal's structure and ground state.", "In our tests on UO₂, CeO₂ and CeF₃, the gap in r²SCAN+U was about 1 to 3 eV too narrow (against the measured gaps in Chen and Kaltsoyannis, J. Phys. Chem. C 126, 11426, 2022; Lukens et al., Chemical Science, 2023; and Itoh et al., Journal of Luminescence, 2009).", "r²SCAN+U can choose the wrong magnetic order, or give one to a crystal that really has none."], "caution": "Some of these results are doubtful; see the notes after them.", "structure": {"cell": {"a": 9.212, "b": 16.353, "c": 7.726, "beta": 110.73}, "sites": [["K", "2a", 0, 0, 0], ["K", "8j", 0.2235, 0.3441, 0.6189], ["Na", "2c", 0, 0, 0.5], ["Ce", "4g", 0, 0.3571, 0], ["S", "4i", 0.4032, 0, 0.6928], ["S", "8j", 0.1256, 0.1649, 0.8167], ["O", "4i", 0.2687, 0, 0.5214], ["O", "4i", 0.3569, 0, 0.8599], ["O", "8j", -0.0011, 0.4253, 0.7061], ["O", "8j", 0.0174, 0.1, 0.7208], ["O", "8j", 0.0357, 0.2412, 0.8095], ["O", "8j", 0.2143, 0.1407, 0.011], ["O", "8j", 0.2435, 0.1805, 0.7291]], "relaxed_in": "r²SCAN+U (U = 1 eV on Ce)", "starting_structure": "a measured one from the Crystallography Open Database"}, "values": {"sites": {"K1": {"Vzz_1e21_V_per_m2": 2.98, "asymmetry": 0.48, "isotope": "39K", "quadrupole_coupling_size_MHz": 4.34, "highest_NQR_line_MHz": 2.25}, "K2": {"Vzz_1e21_V_per_m2": -1.54, "asymmetry": 0.9, "isotope": "39K", "quadrupole_coupling_size_MHz": 2.24, "highest_NQR_line_MHz": 1.26}, "Na": {"Vzz_1e21_V_per_m2": 0.59, "asymmetry": 0.23, "Vzz_axis": "at 84° to its shortest bond (to O)", "isotope": "23Na", "quadrupole_coupling_size_MHz": 1.5, "highest_NQR_line_MHz": 0.754}, "Ce": {"Vzz_1e21_V_per_m2": null}, "S1": {"Vzz_1e21_V_per_m2": -1.81, "asymmetry": 0.22, "isotope": "33S", "quadrupole_coupling_size_MHz": 3.04, "highest_NQR_line_MHz": 1.53}, "S2": {"Vzz_1e21_V_per_m2": -1.37, "asymmetry": 0.33, "isotope": "33S", "quadrupole_coupling_size_MHz": 2.3, "highest_NQR_line_MHz": 1.17}, "O1": {"Vzz_1e21_V_per_m2": 12.8, "asymmetry": 0.06, "isotope": "17O", "quadrupole_coupling_size_MHz": 7.91, "highest_NQR_line_MHz": 2.37}, "O2": {"Vzz_1e21_V_per_m2": 12.6, "asymmetry": 0.25, "isotope": "17O", "quadrupole_coupling_size_MHz": 7.82, "highest_NQR_line_MHz": 2.32}, "O3": {"Vzz_1e21_V_per_m2": 13.0, "asymmetry": 0.14, "isotope": "17O", "quadrupole_coupling_size_MHz": 8.05, "highest_NQR_line_MHz": 2.4}, "O4": {"Vzz_1e21_V_per_m2": 13.0, "asymmetry": 0.1, "isotope": "17O", "quadrupole_coupling_size_MHz": 8.08, "highest_NQR_line_MHz": 2.42}, "O5": {"Vzz_1e21_V_per_m2": 13.6, "asymmetry": 0.16, "isotope": "17O", "quadrupole_coupling_size_MHz": 8.4, "highest_NQR_line_MHz": 2.51}, "O6": {"Vzz_1e21_V_per_m2": 13.0, "asymmetry": 0.18, "isotope": "17O", "quadrupole_coupling_size_MHz": 8.04, "highest_NQR_line_MHz": 2.4}, "O7": {"Vzz_1e21_V_per_m2": 12.9, "asymmetry": 0.17, "isotope": "17O", "quadrupole_coupling_size_MHz": 8.0, "highest_NQR_line_MHz": 2.39}}}, "ground_state": {"method": "r²SCAN+U", "program": "dft", "energy_above_hull_meV_per_atom": 0, "magnetic_order": "ferromagnetic", "kind_of_order_is_decided_in_this_method": false}, "notes_on_the_results": {"notes": ["In 10²¹ V/m², Vzz comes out as −7.66 (asymmetry 0.21) at Ce. That isn't given as a value, since the f shell may be partly filled, and this calculation can't be relied on for which of its orbitals are filled.", "The gradients are those of the magnetic state, whose order, uneven filling of the orbitals or slight distortion can give a site a gradient or an asymmetry that the structure's symmetry forbids. Where it makes a site's atoms differ, the largest is given. Vzz runs from −1.81 to −1.73 at S1. An NQR line leaves out the hyperfine field of that order, which would split it.", "Where the asymmetry is near 1, Vzz's sign and axis say little.", "The remaining notes are on the crystal's structure and ground state.", "The magnetic order is undecided, since the lowest states are too close to rank with confidence.", "An order of the f orbitals shifts atoms by up to 0.01 Å, which is averaged out in the structure that is given.", "The electrons with a U may settle in several states, and this is the lowest that a search found in this cell."]}, "run_times": {"this_property": ["r²SCAN+U single point with electric field gradients (38 atoms, 80 k-points, spin-polarised): 2.3 min on 16 vCPUs (AMD EPYC)."]}}